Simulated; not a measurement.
{"formula": "V3Mo2Fe", "space_group": "P4/mmm", "property": "relaxed structure and formation energy", "method": {"name": "r²SCAN", "program": "dft", "known_error": "On magnetic metals in our tests, it missed measured formation enthalpies by 0.08 eV per atom and volumes by 2% on average. Its competing phases and elements may have used any of our builds. Put on one zero, their energies agreed within 0.13 meV per atom in nine of ten, but about one magnetic run in fifty ended in another state."}, "notes": ["A learned potential took the relaxation's first steps, and DFT finished it. No distortion of lower symmetry was looked for, except any that an order of spins or orbitals brings, so the crystal may be unstable against one.", "The hull is built from a list of measured and predicted phases of these elements, in the same method. Most of those were relaxed by a learned potential and then loosely by DFT, which in a few left the potential's cell as it was.", "In our tests the cohesive energies of 22 transition metals missed by 0.4 eV per atom on average, and a compound carries its elements' errors in proportion.", "The states at the Fermi level are averaged over about 0.1 eV.", "A label such as V1 counts that element's sites, in the structure's order.", "The formation energy is relative to bcc V, bcc Mo and ferromagnetic bcc Fe.", "Our list of phases has no other structure of this formula, so none was compared.", "r²SCAN puts the magnetic metals Cr, Fe and Co too low in energy beside many of their compounds, so one that has been made can seem unstable, most of all where that element is among its competing phases. In our tests, the formation energies of CoSb, Co₂P, Zr₂Co, HfCo₂, FeGe, FeSi and Cr₃Si lay about 0.1 to 0.2 eV per atom above measured ones, but those of Pt's alloys with Cr or Fe (CrPt₃, FePt, FePt₃ and Fe₃Pt) lay about as far below.", "r²SCAN can give a metal moments that are too large, or that the real one lacks, and can choose the wrong order."], "structure": {"cell": {"a": 3.038, "c": 8.992}, "sites": [["V", "1a", 0, 0, 0], ["V", "2g", 0, 0, 0.3388], ["Mo", "2h", 0.5, 0.5, 0.1713], ["Fe", "1d", 0.5, 0.5, 0.5]], "relaxed_in": "r²SCAN", "before_relaxation": {"source": "a calculated one from the Alexandria database", "space_group": "P4/mmm", "cell": {"a": 3.027, "c": 9.016}, "sites": [["V", "1a", 0, 0, 0], ["V", "2g", 0, 0, 0.3422], ["Mo", "2h", 0.5, 0.5, 0.1731], ["Fe", "1d", 0.5, 0.5, 0.5]]}}, "values": {"formation_energy_eV_per_atom": -0.098, "energy_above_hull_meV_per_atom": 27, "cohesive_energy_eV_per_atom": 5.09, "band_gap_eV": 0.0, "states_at_fermi_level_per_eV_per_atom": 0.48, "unenhanced_sommerfeld_coefficient_mJ_per_K2_per_mol_of_atoms": 1.14, "density_g_per_cm3": 8.02, "volume_Å3_per_atom": 13.83, "magnetic_order": "antiferromagnetic", "kind_of_order_is_decided_in_this_method": true, "net_moment_μB_per_formula_unit": 0.0, "dimensions_of_bonding": 3, "is_polar": false, "nearest_neighbours_Å": {"V–Fe": 2.59, "V–Mo": 2.62}, "neighbours": {"V1": "8 Mo at 2.64 Å and 6 V (4 at 3.04 and 2 at 3.05 Å)", "V2": "4 Fe at 2.59 Å, 4 Mo at 2.62 Å and 6 V (1 at 2.90, 4 at 3.04 and 1 at 3.05 Å)", "Mo": "8 V (4 at 2.62 and 4 at 2.64 Å), 1 Fe at 2.96 Å and 5 Mo (4 at 3.04 and 1 at 3.08 Å)", "Fe": "8 V at 2.59 Å, 2 Mo at 2.96 Å and 4 Fe at 3.04 Å"}, "lowest_mixture_of_other_formulas": [{"formula": "V3Mo2", "space_group": "R-3m", "share_of_atoms": 0.417, "formation_energy_eV_per_atom": -0.121, "structure_is_by_analogy": true}, {"formula": "VMo", "space_group": "Pm-3m", "share_of_atoms": 0.333, "formation_energy_eV_per_atom": -0.13, "structure_is_from": "OQMD"}, {"formula": "VFe2", "space_group": "I4/mmm", "share_of_atoms": 0.25, "formation_energy_eV_per_atom": -0.127, "structure_is_by_analogy": true}], "energy_above_that_mixture_meV_per_atom": 27}, "run_times": {"relaxation_and_ground_state": ["The learned potential PET-OMat, first guess at the structure, which DFT may not use (6 atoms): 8 s on 4 vCPUs (AMD EPYC).", "r²SCAN single point (6 atoms, 128 k-points, spin-polarised): 17 s on 4 vCPUs (AMD EPYC).", "r²SCAN relaxation (6 atoms, 432 k-points, spin-polarised, 6 steps): 24 s on 4 vCPUs (AMD EPYC).", "r²SCAN relaxation, 3 runs (spin-polarised, 4 steps): from 14 s (6 atoms, 1,024 k-points) to 25 s (12 atoms, 512 k-points) on 16 vCPUs (AMD EPYC), summing to 57 s.", "r²SCAN single point, 13 runs: from 8 s (6 atoms, 486 k-points, light settings) to 39 s (12 atoms, 294 k-points, spin-polarised, light settings) on 4 vCPUs (AMD EPYC), summing to 3.6 min.", "r²SCAN single point, 6 runs (12 atoms, spin-polarised): from 11 s (294 k-points, light settings) to 20 s (400 k-points, light settings) on 16 vCPUs (AMD EPYC), summing to 99 s.", "r²SCAN single point with band energies (12 atoms, 512 k-points, bands at 162 k-points, spin-polarised): 29 s on 16 vCPUs (AMD EPYC).", "Together these used 67 vCPU-minutes."]}}